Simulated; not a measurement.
{"series": "Ions by the loss of NH2 from Sn(NH2)2X2, in the gas", "what_changes": "the ligand X", "about": "These values are gathered from the members' own records, and the series may have further members that aren't given here. A pair of members is compared in the methods that have both. The methods disagree on it if two put it in opposite orders, each by more than any stated margin, and it's otherwise too close to tell if one is within that margin. Signs are counted likewise. A percentage is null where the mean size is within the margin. Agreement between methods doesn't show that they're right.", "quantities": [{"quantity": "the threshold at 0 K of dissociative attachment, with the electron on what is lost, in eV", "methods_and_checks": ["A threshold is the least energy that an electron has to bring for the parts at rest, with no barrier or resonance calculated, and a negative one means that the step gives out energy. Single points in PySCF, in a triple-zeta basis with diffuse functions (quadruple zeta for CCSD(T)), on ωB97X-D3(BJ) structures, with a shared spin–orbit shift and, unless the value is vertical, zero-point energy. A member may never have been made. Each ion has the lowest form that any start reached. Other isomers weren't searched for, and may lie lower. Thresholds of attachment aren't checked against measurements."], "members": [{"member": "e⁻ + SnH2(NH2)2 → SnH2(NH2) + NH2⁻ (X = H)", "ωB97M-V": 2.46, "PBE0-D3(BJ)": 2.45, "r²SCAN-D4": 2.33, "B2GP-PLYP-D3(BJ)": 2.46, "CCSD(T)": 2.46}, {"member": "e⁻ + SnMe2(NH2)2 → SnMe2(NH2) + NH2⁻ (X = Me)", "ωB97M-V": 2.55, "PBE0-D3(BJ)": 2.54, "r²SCAN-D4": 2.41, "B2GP-PLYP-D3(BJ)": 2.53, "CCSD(T)": 2.56}, {"member": "e⁻ + SnF2(NH2)2 → SnF2(NH2) + NH2⁻ (X = F)", "ωB97M-V": 2.42, "PBE0-D3(BJ)": 2.39, "r²SCAN-D4": 2.23, "B2GP-PLYP-D3(BJ)": 2.4, "CCSD(T)": 2.46}, {"member": "e⁻ + SnCl2(NH2)2 → SnCl2(NH2) + NH2⁻ (X = Cl)", "ωB97M-V": 2.38, "PBE0-D3(BJ)": 2.35, "r²SCAN-D4": 2.21, "B2GP-PLYP-D3(BJ)": 2.35, "CCSD(T)": 2.4}], "agreement": {"margin": 0.05, "all methods": {"on_each_member's_sign": {"agree": 4, "disagree": 0}, "on_each_pair's_order": {"agree": 4, "disagree": 0, "too_close_to_tell": 2}}, "PBE0-D3(BJ) against ωB97M-V": {"on_each_member's_sign": {"agree": 4, "disagree": 0}, "on_each_pair's_order": {"agree": 4, "disagree": 0, "too_close_to_tell": 2}, "mean_difference": -0.02, "mean_absolute_difference_as_percent_of_the_mean_size": 0.8, "mean_absolute_difference_in_changes_between_members_as_percent_of_their_mean_size": 14.5}, "r²SCAN-D4 against ωB97M-V": {"on_each_member's_sign": {"agree": 4, "disagree": 0}, "on_each_pair's_order": {"agree": 4, "disagree": 0, "too_close_to_tell": 2}, "mean_difference": -0.157, "mean_absolute_difference_as_percent_of_the_mean_size": 6.4, "mean_absolute_difference_in_changes_between_members_as_percent_of_their_mean_size": 38.2}, "B2GP-PLYP-D3(BJ) against ωB97M-V": {"on_each_member's_sign": {"agree": 4, "disagree": 0}, "on_each_pair's_order": {"agree": 4, "disagree": 0, "too_close_to_tell": 2}, "mean_difference": -0.0175, "mean_absolute_difference_as_percent_of_the_mean_size": 0.7, "mean_absolute_difference_in_changes_between_members_as_percent_of_their_mean_size": 16.4}, "CCSD(T) against ωB97M-V": {"on_each_member's_sign": {"agree": 4, "disagree": 0}, "on_each_pair's_order": {"agree": 4, "disagree": 0, "too_close_to_tell": 2}, "mean_difference": 0.0175, "mean_absolute_difference_as_percent_of_the_mean_size": 0.7, "mean_absolute_difference_in_changes_between_members_as_percent_of_their_mean_size": 23.6}}}, {"quantity": "the threshold at 0 K of dissociative ionisation, in eV", "methods_and_checks": ["A threshold is the least energy that an electron has to bring for the parts at rest, with no barrier or resonance calculated, and a negative one means that the step gives out energy. Single points in PySCF, in a triple-zeta basis with diffuse functions (quadruple zeta for CCSD(T)), on ωB97X-D3(BJ) structures, with a shared spin–orbit shift and, unless the value is vertical, zero-point energy. A member may never have been made. Each ion has the lowest form that any start reached. Other isomers weren't searched for, and may lie lower. The check that follows covers only the members that are marked as within it. On 16 measured thresholds of dissociative ionisation (of halomethanes, three hydrides and three carbonyls), ωB97M-V is off by a mean of 0.25 eV (2.1%), which passes the limit of 3% that was set beforehand, as do its trends."], "members": [{"member": "e⁻ + SnH2(NH2)2 → SnH2(NH2)⁺ + NH2 + 2 e⁻ (X = H)", "ωB97M-V": 10.03, "PBE0-D3(BJ)": 9.94, "r²SCAN-D4": 9.91, "B2GP-PLYP-D3(BJ)": 9.99, "CCSD(T)": 10.09}, {"member": "e⁻ + SnMe2(NH2)2 → SnMe2(NH2)⁺ + NH2 + 2 e⁻ (X = Me)", "ωB97M-V": 9.41, "PBE0-D3(BJ)": 9.27, "r²SCAN-D4": 9.23, "B2GP-PLYP-D3(BJ)": 9.33, "CCSD(T)": 9.48}, {"member": "e⁻ + SnF2(NH2)2 → SnF2(NH2)⁺ + NH2 + 2 e⁻ (X = F)", "note": "SnF2(NH2)⁺ keeps 1 imaginary mode, of up to 148i cm⁻¹, which pushing the atoms that way didn't remove.", "ωB97M-V": 11.87, "PBE0-D3(BJ)": 11.76, "r²SCAN-D4": 11.7, "B2GP-PLYP-D3(BJ)": 11.85, "CCSD(T)": 11.94}, {"member": "e⁻ + SnCl2(NH2)2 → SnCl2(NH2)⁺ + NH2 + 2 e⁻ (X = Cl)", "ωB97M-V": 11.04, "PBE0-D3(BJ)": 10.93, "r²SCAN-D4": 10.9, "B2GP-PLYP-D3(BJ)": 11.0, "CCSD(T)": 11.1}], "agreement": {"margin": 0.05, "all methods": {"on_each_member's_sign": {"agree": 4, "disagree": 0}, "on_each_pair's_order": {"agree": 6, "disagree": 0}}, "PBE0-D3(BJ) against ωB97M-V": {"on_each_member's_sign": {"agree": 4, "disagree": 0}, "on_each_pair's_order": {"agree": 6, "disagree": 0}, "mean_difference": -0.112, "mean_absolute_difference_as_percent_of_the_mean_size": 1.1, "mean_absolute_difference_in_changes_between_members_as_percent_of_their_mean_size": 1.8}, "r²SCAN-D4 against ωB97M-V": {"on_each_member's_sign": {"agree": 4, "disagree": 0}, "on_each_pair's_order": {"agree": 6, "disagree": 0}, "mean_difference": -0.152, "mean_absolute_difference_as_percent_of_the_mean_size": 1.4, "mean_absolute_difference_in_changes_between_members_as_percent_of_their_mean_size": 2.5}, "B2GP-PLYP-D3(BJ) against ωB97M-V": {"on_each_member's_sign": {"agree": 4, "disagree": 0}, "on_each_pair's_order": {"agree": 6, "disagree": 0}, "mean_difference": -0.045, "mean_absolute_difference_as_percent_of_the_mean_size": 0.4, "mean_absolute_difference_in_changes_between_members_as_percent_of_their_mean_size": 2.1}, "CCSD(T) against ωB97M-V": {"on_each_member's_sign": {"agree": 4, "disagree": 0}, "on_each_pair's_order": {"agree": 6, "disagree": 0}, "mean_difference": 0.065, "mean_absolute_difference_as_percent_of_the_mean_size": 0.6, "mean_absolute_difference_in_changes_between_members_as_percent_of_their_mean_size": 0.5}}}, {"quantity": "the threshold at 0 K of dissociative attachment, with the electron on what remains, in eV", "methods_and_checks": ["A threshold is the least energy that an electron has to bring for the parts at rest, with no barrier or resonance calculated, and a negative one means that the step gives out energy. Single points in PySCF, in a triple-zeta basis with diffuse functions (quadruple zeta for CCSD(T)), on ωB97X-D3(BJ) structures, with a shared spin–orbit shift and, unless the value is vertical, zero-point energy. A member may never have been made. Each ion has the lowest form that any start reached. Other isomers weren't searched for, and may lie lower. Thresholds of attachment aren't checked against measurements."], "members": [{"member": "e⁻ + SnH2(NH2)2 → SnH2(NH2)⁻ + NH2 (X = H)", "ωB97M-V": 1.36, "PBE0-D3(BJ)": 1.3, "r²SCAN-D4": 1.17, "B2GP-PLYP-D3(BJ)": 1.36, "CCSD(T)": 1.36}, {"member": "e⁻ + SnMe2(NH2)2 → SnMe2(NH2)⁻ + NH2 (X = Me)", "ωB97M-V": 1.59, "PBE0-D3(BJ)": 1.56, "r²SCAN-D4": 1.41, "B2GP-PLYP-D3(BJ)": 1.55, "CCSD(T)": 1.57}, {"member": "e⁻ + SnF2(NH2)2 → SnF2(NH2)⁻ + NH2 (X = F)", "ωB97M-V": -0.15, "PBE0-D3(BJ)": -0.15, "r²SCAN-D4": -0.26, "B2GP-PLYP-D3(BJ)": -0.2, "CCSD(T)": -0.09}, {"member": "e⁻ + SnCl2(NH2)2 → SnCl2(NH2)⁻ + NH2 (X = Cl)", "ωB97M-V": -0.36, "PBE0-D3(BJ)": -0.39, "r²SCAN-D4": -0.5, "B2GP-PLYP-D3(BJ)": -0.43, "CCSD(T)": -0.33}], "agreement": {"margin": 0.05, "all methods": {"on_each_member's_sign": {"agree": 4, "disagree": 0}, "on_each_pair's_order": {"agree": 6, "disagree": 0}}, "PBE0-D3(BJ) against ωB97M-V": {"on_each_member's_sign": {"agree": 4, "disagree": 0}, "on_each_pair's_order": {"agree": 6, "disagree": 0}, "mean_difference": -0.03, "mean_absolute_difference_as_percent_of_the_mean_size": 3.5, "mean_absolute_difference_in_changes_between_members_as_percent_of_their_mean_size": 2.4}, "r²SCAN-D4 against ωB97M-V": {"on_each_member's_sign": {"agree": 4, "disagree": 0}, "on_each_pair's_order": {"agree": 6, "disagree": 0}, "mean_difference": -0.155, "mean_absolute_difference_as_percent_of_the_mean_size": 17.9, "mean_absolute_difference_in_changes_between_members_as_percent_of_their_mean_size": 3.8}, "B2GP-PLYP-D3(BJ) against ωB97M-V": {"on_each_member's_sign": {"agree": 4, "disagree": 0}, "on_each_pair's_order": {"agree": 6, "disagree": 0}, "mean_difference": -0.04, "mean_absolute_difference_as_percent_of_the_mean_size": 4.6, "mean_absolute_difference_in_changes_between_members_as_percent_of_their_mean_size": 3.0}, "CCSD(T) against ωB97M-V": {"on_each_member's_sign": {"agree": 4, "disagree": 0}, "on_each_pair's_order": {"agree": 6, "disagree": 0}, "mean_difference": 0.0175, "mean_absolute_difference_as_percent_of_the_mean_size": 3.2, "mean_absolute_difference_in_changes_between_members_as_percent_of_their_mean_size": 3.7}}}]}